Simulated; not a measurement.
{"formula": "BaMg(CO3)2", "space_group": "R-3m", "property": "relaxed structure and formation energy", "method": {"name": "r²SCAN", "program": "dft", "known_error": "On oxides and halides in our tests, it missed measured formation enthalpies by 0.07 eV per atom and volumes by 1% on average. Its competing phases and elements may have used one too. Put on one zero, their energies agreed within 0.13 meV per atom in nine of ten, but about one magnetic run in fifty ended in another state."}, "notes": ["A learned potential took the relaxation's first steps, and DFT finished it. No distortion of lower symmetry was looked for, except any that an order of spins or orbitals brings, so the crystal may be unstable against one.", "The hull is built from a list of measured and predicted phases of these elements, in the same method. Most of those were relaxed by a learned potential and then loosely by DFT, which in a few left the potential's cell as it was.", "The formation energy is relative to bcc Ba, hcp Mg, graphite and O₂ molecules.", "The gap in r²SCAN is typically 20 to 30% too narrow, by our tests."], "structure": {"cell": {"a": 5.034, "c": 16.578}, "sites": [["Ba", "3a", 0, 0, 0], ["Mg", "3b", 0, 0, 0.5], ["C", "6c", 0, 0, 0.2404], ["O", "18h", 0.1471, 0.8529, 0.2426]], "relaxed_in": "r²SCAN", "before_relaxation": {"source": "a calculated one from the Materials Project", "space_group": "R-3m", "cell": {"a": 5.091, "c": 16.944}, "sites": [["Ba", "3a", 0, 0, 0], ["Mg", "3b", 0, 0, 0.5], ["C", "6c", 0, 0, 0.24], ["O", "18h", 0.1469, 0.8531, 0.2423]]}}, "values": {"formation_energy_eV_per_atom": -2.328, "energy_above_hull_meV_per_atom": 2, "cohesive_energy_eV_per_atom": 5.93, "band_gap_eV": 4.74, "gap_is_direct": false, "least_direct_gap_eV": 4.85, "density_g_per_cm3": 3.86, "volume_Å3_per_atom": 12.13, "magnetic_order": "none", "dimensions_of_bonding": 3, "is_polar": false, "nearest_neighbours_Å": {"C–O": 1.28, "Mg–O": 2.06, "Ba–O": 2.94}, "neighbours": {"Ba": "12 O at 2.94 Å", "Mg": "6 O at 2.06 Å [MgO₆ octahedron, angles 86 to 94°]", "C": "3 O at 1.28 Å", "O": "1 C at 1.28 Å, 1 Mg at 2.06 Å and 2 Ba at 2.94 Å"}, "shortest_distances_of_other_pairs_Å": {"Ba–C": 3.29}, "lowest_mixture_of_other_formulas": [{"formula": "BaCO3", "space_group": "Pnma", "share_of_atoms": 0.5, "formation_energy_eV_per_atom": -2.45, "structure_is_from": "the Materials Project"}, {"formula": "MgCO3", "space_group": "R-3c", "share_of_atoms": 0.5, "formation_energy_eV_per_atom": -2.211, "structure_is_from": "the Materials Project"}], "energy_above_that_mixture_meV_per_atom": 2}, "measured": ["Measured on BaMg(CO3)2 (norsethite, R32): density 3.838 g/cm³ (298 K, X-ray).", "Measured on BaMg(CO3)2 (norsethite): density 3.84 g/cm³ (calculated from X-ray cell).", "Measured on BaMg(CO3)2 (norsethite): density 3.837 g/cm³.", "Measured: formation enthalpy -2351 kJ/mol, or -2.437 eV/atom (powder, 298.15 K, temperature dependence of the solubility product).", "Measured: formation enthalpy -2351 kJ/mol (powder, 298.15 K, temperature dependence of the solubility product).", "Measured: volume 12.21 Å³/atom (diffraction)."], "notes_on_the_results": {"notes": ["Through its 12 O, Ba shares edges with 6 Ba, 6 Mg and 6 C. Through its 6 O, Mg shares edges with 6 Ba, and corners with 6 C. Through its 3 O, C shares edges with 3 Ba, and corners with 3 Mg.", "Another structure of this formula, one from the Materials Project in space group R-3c, lies 1 meV per atom below the crystal, which counts as a tie, and has nearly the same volume.", "The relaxed crystal is itself among the listed phases, one from the Materials Project, and the Materials Project or the COD lists a sample in its space group.", "No moments survive from a start with parallel spins.", "The band gap is indirect, from Γ to the zone-boundary point k = (0, 0, 1.5). The least direct gap lies at the zone-boundary point k = (0, 0, 1.5). Here k is in the reciprocal axes of the conventional cell."]}, "run_times": {"relaxation_and_ground_state": ["The learned potential PET-MAD, first guess at the structure, which DFT may not use (10 atoms): 13 s on 4 vCPUs (AMD EPYC).", "r²SCAN single point, 2 runs (10 atoms): 5 s (108 k-points, spin-polarised) and 9 s (320 k-points) on 4 vCPUs (AMD EPYC).", "r²SCAN relaxation (10 atoms, 108 k-points, 5 steps): 5 s on 4 vCPUs (AMD EPYC).", "r²SCAN single point with band energies, 2 runs (10 atoms, 108 k-points): 7 s (bands at 14 k-points) and 10 s (bands at 66 k-points) on 4 vCPUs (AMD EPYC).", "Together these used 3.3 vCPU-minutes."]}}